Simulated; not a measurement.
{"formula": "PdCl5", "space_group": "P-1", "property": "altermagnetism and spin splitting", "method": {"name": "r²SCAN+rVV10", "program": "dft", "known_error": "Its classing of a given order agreed with a second analysis for all 137 antiferromagnets in our tests, so it is as sure as the calculated order and structure."}, "notes": ["The remaining notes are on the crystal's structure and ground state.", "DFT overbinds the Cl₃⁻ ion. In our test of the free ion, Cl⁻ and Cl₂ bind by 1.07 eV in CCSD(T), but by 1.50 in r²SCAN and 1.29 in HSE06. So a crystal that holds it can seem more stable than it is, by about that difference for each ion. In our tests on three salts of Br₃⁻ and I₃⁻, which are measured from the solid halogens, r²SCAN and HSE06 differed by under 0.1 eV, against 0.6 to 0.7 for those of F₃⁻.", "Without a U, the gap in r²SCAN+rVV10 of a compound with moments on an open d shell can be several times too narrow.", "r²SCAN+rVV10 can choose the wrong magnetic order, or give one to a crystal that really has none."], "values": {"is_altermagnet": false, "largest_spin_moment_within_a_sphere_μB": 0.52}, "structure": {"cell": {"a": 3.675, "b": 5.734, "c": 7.352, "alpha": 105.53, "beta": 93.33, "gamma": 103.83}, "sites": [["Pd", "1a", 0, 0, 0], ["Cl", "1b", 0, 0, 0.5], ["Cl", "2i", 0.1414, 0.2629, 0.3143], ["Cl", "2i", 0.3692, 0.7512, 0.0736]], "relaxed_in": "r²SCAN+rVV10", "starting_structure": "a calculated one from the Alexandria database"}, "ground_state": {"method": "r²SCAN+rVV10", "program": "dft", "energy_above_hull_meV_per_atom": 50, "magnetic_order": "antiferromagnetic"}, "notes_on_the_results": {"notes": ["In the calculated order, spins are parallel out to 3.67 Å, and opposed in all of the Pd–Pd pairs at 5.73 Å and in all at 6.03 Å. The real crystal's pattern can be another.", "It isn't an altermagnet, since a translation takes one spin's atoms to the other's, which makes the two spins' bands the same at every k-point. None of the orders that were searched is one."]}}